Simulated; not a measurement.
{"title": "Selective deposition: the packing of a layer of MeSH [methanethiol] on amorphous Si₃N₄ with 4.3 NH₂ and 4.3 NH per nm²", "series": [{"series": "Selective deposition: a layer of MeSH [methanethiol] on each surface", "what_changes": "the surface"}, {"series": "Selective deposition: a layer of each inhibitor on amorphous Si₃N₄ with 4.3 NH₂ and 4.3 NH per nm²", "what_changes": "the inhibitor"}], "layer": "a layer of CH₃S from MeSH, held by S–Si bonds, in place of some of the face's NH₂", "equation": "MeSH + NH₂* → CH₃S* + NH₃", "notation": "A star marks what is bound to the surface.", "method": {"slab": "The slab was cut from a glass that learned NEP potentials quenched from the melt, and that r²SCAN+rVV10 relaxed to zero stress. Its lower part is held, and the cut bonds there are capped with H. The learned PET-MAD-S 1.6 annealed both the glass and the slab's top, and r²SCAN+rVV10 then chose among several forms. For this record DFT relaxed all but the 39 held atoms of the slab's 105 (Si₃₁N₄₆H₂₈), in a periodic cell of 10.73 by 10.87 Å at 87° (1.16 nm²) that is 25 Å high.", "dft": "Plane-wave PAW DFT, with a cutoff of 510 eV (around which the plane waves fade out), the Γ point alone, Gaussian smearing of 0.01 eV and a dipole correction. Each gas is one molecule in a box, at the same cutoff. Structures were converged on r²SCAN+rVV10's own forces, nearly always to 0.04 eV/Å, and to 0.1 unless a doubt says otherwise, by our optimiser, in which a learned potential only chooses the next point. Each energy is then a single point with a search for lower electronic states, magnetic ones included. The values in HSE06-D3(BJ), optB88-vdW, rev-vdW-DF2 and ωB97M-V are such single points on r²SCAN+rVV10's structures, and not those methods' own minima or saddles.", "form": "Its form is the product of a first reaction on the clean face: condensation of its S–H with the face's N–H group.", "search": "Molecules were added one at a time, from 357 starts in all, which the potential PET-MAD (PET-MAD-S 1.6, learned from r²SCAN without spin), with D3(BJ) added, relaxed and ranked. In that search each took the lowest site that was left, and the earlier ones kept theirs, though DFT may have preferred other sites at each coverage. The best were also annealed from 450 K with a second learned potential. At each listed coverage DFT took a few steps from the best few of each search, and relaxed the lowest. A lower packing may exist."}, "known_errors": ["This method's transition states missed our check against measurements: r²SCAN+rVV10 put 18 of 19, mostly of small molecules on silicon and metals, lower against the gas than experiments do, and was off by 0.38 eV on average (76% of their mean size, or 3.7 decades in a rate at 250 °C), and rev-vdW-DF2 by 0.30 eV (59%). A second check judged r²SCAN+rVV10's mean errors by pass marks that we fixed beforehand. Its measurements are mostly of small molecules, and its desorptions mostly of weakly bound ones, near 200 K. The 55 free-energy barriers to desorption from metals were 22% off, mostly too high, which passes, but is no better than guessing one value for all (rev-vdW-DF2 was 30% off, mostly too low, and misses). Without Au and Ag r²SCAN+rVV10's error is 32%, which would miss. The 31 on bare oxides and graphite were 18% off, which passes (rev-vdW-DF2 was 29% off, and misses). The 20 prefactors of desorption were 1.5 decades off, mostly too high, which only just passes, but is no better than guessing one value for all. The 16 free-energy barriers to a first reaction on metals were 26% off, mostly too low, which misses (rev-vdW-DF2 was 26% off, mostly too low, and misses). The 14 free-energy barriers to a layer's decomposition on metals were 51% off, mostly too high, which misses, and is no better than guessing one value for all (rev-vdW-DF2 was 50% off, and misses). The worst was four times too high, in a perfect layer that left its fragments no free site, and 3 more layers gave no value. The 10 chances that a precursor reacts at a collision were 4.2 decades off, too high in 8, which misses, and is no better than guessing one value for all (rev-vdW-DF2 was 4.0 decades off, too high in 8, and misses). About half of those references are our estimates from the dose that saturates a face, whereas the calculation is for its best site. The 12 chances that H₂ or CH₄ reacts at a collision with a metal were 1.6 decades off, too high in 12, which passes (rev-vdW-DF2 was 1.0 decades off, too high in 10, and passes). The 43 full layers' densities were 27% off, which misses. On metals the outcome was right for 42 of 43 molecules that react on heating, and 18 of 27 that leave whole, which misses. Another 5 of its slowest cases hadn't ended. No rate was checked for a precursor of Mo, Ru or Hf, on a native oxide, or for any precursor on a layer.", "Of 30 random early layers that were searched again, twice as hard and from another seed, 28 (nine on conductors) were compared in r²SCAN+rVV10, as the other two had since been given another form. The full layer's count changed in 10 (36%), by one molecule in seven and by two in three, so its density is rough. At the same coverage the mean energy of adding moved by 0.05 eV on average (4% of its mean size), either way. The first molecule's moved by over 0.1 eV in five, and by 0.69 eV (32%) at most.", "This is one patch of 1.2 nm² of one glass, whose sites differ from each other and from other patches'. Its top has tetrahedra that share an edge, which may be unusually reactive.", "Every molecule takes one form, that of the first on the clean face, and counts only if it lies about as close to the face as that. Later reactions, such as further bonds to the face or cross-links, are left out, as are the barriers to adding each molecule. The cell holds a whole number of molecules, so the density comes in steps of 0.86 per nm². A real layer has disorder and gaps that so small a cell can't show.", "Energies are electronic ones, extrapolated to no smearing, with no zero-point, thermal or entropy terms and no spin–orbit coupling. They hold for this slab and coverage, and the slab's size wasn't varied for this case.", "These are calculated steps on ideal slabs, and no forecast of whether or where a film grows, even where the methods agree. A rule that we built on such steps called 22 of 50 published cases of selective deposition rightly (44%), where always saying “no selectivity” gets 25.", "The Si₃N₄ slab isn't in its lowest form. The values here count from the slab as it was prepared, unless they say otherwise."], "coverages": {"about": "An energy of adding is the equation's, for each molecule that was added since the row before, and is negative where that is favourable. Heights are those of each molecule's top atom above the clean face's four highest heavy atoms. The hidden share and the widest opening (a circle's diameter) are of the molecules' van der Waals spheres, seen from straight above. The spacing is the mean distance to the nearest molecule's foot. Charges are Bader's, for each molecule's largest fragment. All but the energies are r²SCAN+rVV10's.", "in_order": [{"molecules": 0, "per_nm2": 0.0, "protons_on_the_face": {"N–H": 15}, "dipole_e_Å": 0.48, "levels_from_the_vacuum_eV": {"highest_filled": -4.53, "lowest_empty": -0.76}}, {"molecules": 1, "per_nm2": 0.9, "energy_of_adding_eV": {"r²SCAN+rVV10": -0.2, "rev-vdW-DF2": -0.24, "optB88-vdW": -0.26, "HSE06-D3(BJ)": -0.36, "ωB97M-V": -0.22}, "bonds_to_the_face": {"S–Si": {"for_each_molecule": 1.0, "mean_Å": 2.17}}, "heights_Å": [1.5], "spacing_Å": 10.7, "hidden_share": 0.16, "widest_opening_Å": 9.6, "charge_e": -0.74, "protons_on_the_face": {"N–H": 13}, "dipole_e_Å": 0.34, "levels_from_the_vacuum_eV": {"highest_filled": -4.72, "lowest_empty": -0.84}}, {"molecules": 2, "per_nm2": 1.7, "bonds_to_the_face": {"S–Si": {"for_each_molecule": 1.0, "mean_Å": 2.16}}, "heights_Å": [1.5, 2.3], "spacing_Å": 5.7, "hidden_share": 0.31, "widest_opening_Å": 7.0, "charge_e": -0.73, "protons_on_the_face": {"N–H": 11}, "dipole_e_Å": 0.24, "levels_from_the_vacuum_eV": {"highest_filled": -4.91, "lowest_empty": -0.88}}, {"molecules": 3, "per_nm2": 2.6, "bonds_to_the_face": {"S–Si": {"for_each_molecule": 1.0, "mean_Å": 2.15}}, "heights_Å": [1.5, 2.3, 2.9], "spacing_Å": 4.3, "hidden_share": 0.46, "widest_opening_Å": 5.4, "charge_e": -0.72, "protons_on_the_face": {"N–H": 9}, "dipole_e_Å": 0.12, "levels_from_the_vacuum_eV": {"highest_filled": -5.08, "lowest_empty": -1.02}}, {"molecules": 4, "per_nm2": 3.4, "is": "the full layer", "bonds_to_the_face": {"S–Si": {"for_each_molecule": 1.0, "mean_Å": 2.16}}, "heights_Å": [1.6, 2.0, 2.3, 2.5], "spacing_Å": 4.0, "hidden_share": 0.61, "widest_opening_Å": 3.7, "charge_e": -0.71, "protons_on_the_face": {"N–H": 7}, "dipole_e_Å": 0.01, "levels_from_the_vacuum_eV": {"highest_filled": -5.14, "lowest_empty": -1.33}}, {"molecules": 5, "per_nm2": 4.3, "is": "one more than the full layer", "bonds_to_the_face": {"S–Si": {"for_each_molecule": 1.0, "mean_Å": 2.15}}, "heights_Å": [1.5, 1.9, 2.1, 2.3, 3.1], "spacing_Å": 3.4, "hidden_share": 0.72, "widest_opening_Å": 2.2, "charge_e": -0.7, "protons_on_the_face": {"N–H": 5}, "dipole_e_Å": 0.03, "levels_from_the_vacuum_eV": {"highest_filled": -5.01, "lowest_empty": -1.31}}]}, "full_layer": {"criterion": "By our own criterion the layer is full once further molecules would each gain over 0.5 eV less than the first, on average. That is the least limit that we use.", "molecules": 4, "per_nm2": 3.4, "count_by_each_method_among_the_listed_coverages": {"r²SCAN+rVV10": 4, "rev-vdW-DF2": 4, "optB88-vdW": 4, "HSE06-D3(BJ)": 4, "ωB97M-V": 4}}, "values": [{"quantity": "the energy of adding the first molecule", "eV": {"r²SCAN+rVV10": -0.2, "rev-vdW-DF2": -0.24, "optB88-vdW": -0.26, "HSE06-D3(BJ)": -0.36, "ωB97M-V": -0.22}, "agreement": "The slab's 5 methods with dispersion agree on the sign, and span 0.16 eV, or 80% of r²SCAN+rVV10's value."}, {"quantity": "the mean energy of adding a molecule, up to the full layer", "eV": {"r²SCAN+rVV10": -0.1, "rev-vdW-DF2": -0.14, "optB88-vdW": -0.16, "HSE06-D3(BJ)": -0.24, "ωB97M-V": -0.1}, "agreement": "The slab's 5 methods with dispersion agree on the sign, and span 0.14 eV, or 140% of r²SCAN+rVV10's value."}], "structure": {"about": "The full layer as r²SCAN+rVV10 relaxed it, in Å, without the hydrogens on carbon. The vacuum lies along +z.", "cell_in_the_plane": [[10.73, 0.0], [0.59, 10.85]], "molecules": ["C 3.11 5.28 14.71; S 1.34 5.20 14.32", "C -0.39 0.59 15.67; S 0.84 1.88 15.29", "C 7.90 6.48 15.46; S 6.82 7.50 14.40", "C 4.84 1.88 15.18; S 6.12 2.90 14.36"], "atoms_of_the_face_that_they_are_bonded_to": "Si 6.44 1.74 12.55; Si 1.44 4.26 12.38; Si 7.91 7.51 12.54; Si 1.28 1.40 13.26"}, "notes_on_the_results": {"doubts": ["By r²SCAN+rVV10 this form wouldn't be taken up in 100 s at 100 Pa and then stay for a second, between 100 and 300 °C, so the layer may not form."]}, "run_times": ["search for a layer's packing with the learned potential PET-MAD and D3(BJ), 6 runs (110 to 135 atoms): 2 to 314 s each on 32 vCPUs (Intel Xeon).", "r²SCAN+rVV10 relaxation, with the learned potential PET-MAD choosing the steps, 3 runs (105 to 111 atoms): 18 to 84 s each on 16 vCPUs (AMD EPYC, Intel Xeon).", "r²SCAN+rVV10 single point, with a search for lower electronic states, 8 runs (105 to 115 atoms): 37 to 187 s each on 16 vCPUs (AMD EPYC, Intel Xeon).", "anneals by molecular dynamics, and relaxations with a learned potential, and not DFT, 5 runs (107 to 115 atoms): 28 to 71 s each on one shared H100.", "r²SCAN+rVV10 start of a relaxation, with the learned potential PET-MAD choosing the steps, 23 runs (107 to 115 atoms): 24 to 250 s each on 16 vCPUs (AMD EPYC, Intel Xeon).", "r²SCAN+rVV10 relaxation of a molecule in the DFT code, with the learned potential PET-MAD choosing the steps, 2 runs (4 to 6 atoms): 22 to 37 s each on 8 vCPUs (AMD EPYC, Intel Xeon).", "r²SCAN+rVV10 single point of a molecule in the DFT code, with a search for lower electronic states, 2 runs (4 to 6 atoms): 26 to 46 s each on 8 vCPUs (AMD EPYC, Intel Xeon).", "search for a layer's weakest molecule with the learned potential PET-MAD and D3(BJ) (125 atoms): 36 s on 16 vCPUs (Intel Xeon).", "rev-vdW-DF2 single point, with a search for lower electronic states, 7 runs (105 to 115 atoms): 21 to 127 s each on 16 vCPUs (AMD EPYC, Intel Xeon).", "optB88-vdW single point, with a search for lower electronic states, 7 runs (105 to 115 atoms): 31 to 92 s each on 16 vCPUs (AMD EPYC, Intel Xeon).", "HSE06-D3(BJ) single point, with a search for lower electronic states (105 atoms): 17 s on one H200.", "ωB97M-V single point, with a search for lower electronic states (105 atoms): 17 s on one H200.", "HSE06-D3(BJ) single point, with a search for lower electronic states, 6 runs (107 to 115 atoms): 172 to 456 s each on 16 vCPUs (Intel Xeon).", "ωB97M-V single point, with a search for lower electronic states, 6 runs (107 to 115 atoms): 288 to 1,066 s each on 16 vCPUs (AMD EPYC, Intel Xeon).", "rev-vdW-DF2 single point of a molecule in the DFT code, with a search for lower electronic states, 2 runs (4 to 6 atoms): 9 to 19 s each on 8 vCPUs (AMD EPYC).", "optB88-vdW single point of a molecule in the DFT code, with a search for lower electronic states, 2 runs (4 to 6 atoms): 10 to 21 s each on 8 vCPUs (AMD EPYC).", "HSE06-D3(BJ) single point of a molecule in the DFT code, with a search for lower electronic states, 2 runs (4 to 6 atoms): 11 to 13 s each on 8 vCPUs (AMD EPYC).", "ωB97M-V single point of a molecule in the DFT code, with a search for lower electronic states, 2 runs (4 to 6 atoms): 26 to 34 s each on 8 vCPUs (AMD EPYC)."]}